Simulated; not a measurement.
{"series": "Responses to fields and strains: GaN with n Be on cation sites and n Ge on cation sites, in a cell of 48 formula units, stress-free", "what_changes": "the number n", "about": "These values are gathered from the members' own records, and the series may have further members that aren't given here. A pair of members is compared in the methods that have both. The methods disagree on it if two put it in opposite orders, each by more than any stated margin, and it's otherwise too close to tell if one is within that margin. Signs are counted likewise. A percentage is null where the mean size is within the margin. Agreement between methods doesn't show that they're right.", "quantities": [{"quantity": "the wurtzite phase's static permittivity along c", "methods_and_checks": ["DFT, for one domain at 0 K, from structures that the learned potential PET-MAD proposed. Each functional has its own relaxations. Against measurements, the static permittivity of stress-free cells in r²SCAN+rVV10 had errors of +0 to +1% (2 values) in GaN."], "members": [{"member": "n = 0 (Ga48N48)", "r²SCAN+rVV10": 10.54, "r²SCAN": 10.63, "PBEsol": 11.19, "LDA": 10.7, "HSE06": 10.28}, {"member": "n = 2 (Ga44Be2Ge2N48)", "r²SCAN+rVV10": 10.63, "r²SCAN": 10.72, "PBEsol": 11.27, "LDA": 10.79, "HSE06": 10.38}, {"member": "n = 4 (Ga40Be4Ge4N48)", "r²SCAN+rVV10": 10.92, "r²SCAN": 11.02, "PBEsol": 11.58, "LDA": 11.09, "HSE06": 10.69}, {"member": "n = 6 (Ga36Be6Ge6N48)", "r²SCAN+rVV10": 11.05, "r²SCAN": 11.15, "PBEsol": 11.71, "LDA": 11.22, "HSE06": 10.82}, {"member": "n = 8 (Ga32Be8Ge8N48)", "r²SCAN+rVV10": 10.94, "r²SCAN": 11.04, "PBEsol": 11.58, "LDA": 11.11, "HSE06": 10.71}, {"member": "n = 12 (Ga24Be12Ge12N48)", "r²SCAN+rVV10": 11.0, "r²SCAN": 11.09, "PBEsol": 11.63, "LDA": 11.18, "HSE06": 10.76}], "agreement": {"margin": 0.05, "all methods": {"on_each_member's_sign": {"agree": 6, "disagree": 0}, "on_each_pair's_order": {"agree": 11, "disagree": 0, "too_close_to_tell": 4}}, "r²SCAN against r²SCAN+rVV10": {"on_each_member's_sign": {"agree": 6, "disagree": 0}, "on_each_pair's_order": {"agree": 12, "disagree": 0, "too_close_to_tell": 3}, "mean_difference": 0.095, "mean_absolute_difference_as_percent_of_the_mean_size": 0.9, "mean_absolute_difference_in_changes_between_members_as_percent_of_their_mean_size": 2.4}, "PBEsol against r²SCAN+rVV10": {"on_each_member's_sign": {"agree": 6, "disagree": 0}, "on_each_pair's_order": {"agree": 11, "disagree": 0, "too_close_to_tell": 4}, "mean_difference": 0.647, "mean_absolute_difference_as_percent_of_the_mean_size": 6.0, "mean_absolute_difference_in_changes_between_members_as_percent_of_their_mean_size": 6.0}, "LDA against r²SCAN+rVV10": {"on_each_member's_sign": {"agree": 6, "disagree": 0}, "on_each_pair's_order": {"agree": 13, "disagree": 0, "too_close_to_tell": 2}, "mean_difference": 0.168, "mean_absolute_difference_as_percent_of_the_mean_size": 1.6, "mean_absolute_difference_in_changes_between_members_as_percent_of_their_mean_size": 3.5}, "HSE06 against r²SCAN+rVV10": {"on_each_member's_sign": {"agree": 6, "disagree": 0}, "on_each_pair's_order": {"agree": 12, "disagree": 0, "too_close_to_tell": 3}, "mean_difference": -0.24, "mean_absolute_difference_as_percent_of_the_mean_size": 2.2, "mean_absolute_difference_in_changes_between_members_as_percent_of_their_mean_size": 6.0}}}, {"quantity": "the wurtzite phase's e33, in C/m²", "methods_and_checks": ["DFT, for one domain at 0 K, from structures that the learned potential PET-MAD proposed. Each functional has its own relaxations. This quantity wasn't checked against measurements in GaN."], "members": [{"member": "n = 0 (Ga48N48)", "r²SCAN+rVV10": 0.79, "r²SCAN": 0.73, "PBEsol": 0.75, "LDA": 0.81, "HSE06": 0.77}, {"member": "n = 2 (Ga44Be2Ge2N48)", "r²SCAN+rVV10": 0.74, "r²SCAN": 0.68, "PBEsol": 0.71, "LDA": 0.77, "HSE06": 0.73}, {"member": "n = 4 (Ga40Be4Ge4N48)", "r²SCAN+rVV10": 0.67, "r²SCAN": 0.6, "PBEsol": 0.64, "LDA": 0.72, "HSE06": 0.64}, {"member": "n = 6 (Ga36Be6Ge6N48)", "r²SCAN+rVV10": 0.63, "r²SCAN": 0.55, "PBEsol": 0.62, "LDA": 0.7, "HSE06": 0.59}, {"member": "n = 8 (Ga32Be8Ge8N48)", "r²SCAN+rVV10": 0.61, "r²SCAN": 0.53, "PBEsol": 0.61, "LDA": 0.69, "HSE06": 0.6}, {"member": "n = 12 (Ga24Be12Ge12N48)", "r²SCAN+rVV10": 0.53, "r²SCAN": 0.45, "PBEsol": 0.55, "LDA": 0.62, "HSE06": 0.52}], "agreement": {"margin": 0.015, "all methods": {"on_each_member's_sign": {"agree": 6, "disagree": 0}, "on_each_pair's_order": {"agree": 14, "disagree": 0, "too_close_to_tell": 1}}, "r²SCAN against r²SCAN+rVV10": {"on_each_member's_sign": {"agree": 6, "disagree": 0}, "on_each_pair's_order": {"agree": 15, "disagree": 0}, "mean_difference": -0.0717, "mean_absolute_difference_as_percent_of_the_mean_size": 10.8, "mean_absolute_difference_in_changes_between_members_as_percent_of_their_mean_size": 9.8}, "PBEsol against r²SCAN+rVV10": {"on_each_member's_sign": {"agree": 6, "disagree": 0}, "on_each_pair's_order": {"agree": 14, "disagree": 0, "too_close_to_tell": 1}, "mean_difference": -0.015, "mean_absolute_difference_as_percent_of_the_mean_size": 3.3, "mean_absolute_difference_in_changes_between_members_as_percent_of_their_mean_size": 23.7}, "LDA against r²SCAN+rVV10": {"on_each_member's_sign": {"agree": 6, "disagree": 0}, "on_each_pair's_order": {"agree": 14, "disagree": 0, "too_close_to_tell": 1}, "mean_difference": 0.0567, "mean_absolute_difference_as_percent_of_the_mean_size": 8.6, "mean_absolute_difference_in_changes_between_members_as_percent_of_their_mean_size": 30.1}, "HSE06 against r²SCAN+rVV10": {"on_each_member's_sign": {"agree": 6, "disagree": 0}, "on_each_pair's_order": {"agree": 14, "disagree": 0, "too_close_to_tell": 1}, "mean_difference": -0.02, "mean_absolute_difference_as_percent_of_the_mean_size": 3.0, "mean_absolute_difference_in_changes_between_members_as_percent_of_their_mean_size": 12.7}}}, {"quantity": "the wurtzite phase's d33 with its plane clamped, in pm/V", "methods_and_checks": ["DFT, for one domain at 0 K, from structures that the learned potential PET-MAD proposed. Each functional has its own relaxations. This quantity wasn't checked against measurements in GaN."], "members": [{"member": "n = 0 (Ga48N48)", "r²SCAN+rVV10": 1.96, "r²SCAN": 1.82, "PBEsol": 1.96, "LDA": 1.98, "HSE06": 1.92}, {"member": "n = 2 (Ga44Be2Ge2N48)", "r²SCAN+rVV10": 1.84, "r²SCAN": 1.7, "PBEsol": 1.85, "LDA": 1.89, "HSE06": 1.81}, {"member": "n = 4 (Ga40Be4Ge4N48)", "r²SCAN+rVV10": 1.68, "r²SCAN": 1.52, "PBEsol": 1.71, "LDA": 1.78, "HSE06": 1.62}, {"member": "n = 6 (Ga36Be6Ge6N48)", "r²SCAN+rVV10": 1.58, "r²SCAN": 1.4, "PBEsol": 1.66, "LDA": 1.74, "HSE06": 1.52}, {"member": "n = 8 (Ga32Be8Ge8N48)", "r²SCAN+rVV10": 1.51, "r²SCAN": 1.34, "PBEsol": 1.59, "LDA": 1.67, "HSE06": 1.49}, {"member": "n = 12 (Ga24Be12Ge12N48)", "r²SCAN+rVV10": 1.27, "r²SCAN": 1.11, "PBEsol": 1.4, "LDA": 1.49, "HSE06": 1.27}], "agreement": {"margin": 0.05, "all methods": {"on_each_member's_sign": {"agree": 6, "disagree": 0}, "on_each_pair's_order": {"agree": 13, "disagree": 0, "too_close_to_tell": 2}}, "r²SCAN against r²SCAN+rVV10": {"on_each_member's_sign": {"agree": 6, "disagree": 0}, "on_each_pair's_order": {"agree": 15, "disagree": 0}, "mean_difference": -0.158, "mean_absolute_difference_as_percent_of_the_mean_size": 9.7, "mean_absolute_difference_in_changes_between_members_as_percent_of_their_mean_size": 6.4}, "PBEsol against r²SCAN+rVV10": {"on_each_member's_sign": {"agree": 6, "disagree": 0}, "on_each_pair's_order": {"agree": 14, "disagree": 0, "too_close_to_tell": 1}, "mean_difference": 0.055, "mean_absolute_difference_as_percent_of_the_mean_size": 3.4, "mean_absolute_difference_in_changes_between_members_as_percent_of_their_mean_size": 20.0}, "LDA against r²SCAN+rVV10": {"on_each_member's_sign": {"agree": 6, "disagree": 0}, "on_each_pair's_order": {"agree": 14, "disagree": 0, "too_close_to_tell": 1}, "mean_difference": 0.118, "mean_absolute_difference_as_percent_of_the_mean_size": 7.2, "mean_absolute_difference_in_changes_between_members_as_percent_of_their_mean_size": 30.6}, "HSE06 against r²SCAN+rVV10": {"on_each_member's_sign": {"agree": 6, "disagree": 0}, "on_each_pair's_order": {"agree": 14, "disagree": 0, "too_close_to_tell": 1}, "mean_difference": -0.035, "mean_absolute_difference_as_percent_of_the_mean_size": 2.1, "mean_absolute_difference_in_changes_between_members_as_percent_of_their_mean_size": 9.5}}}, {"quantity": "the wurtzite phase's thickness coupling kt², in %", "methods_and_checks": ["DFT, for one domain at 0 K, from structures that the learned potential PET-MAD proposed. Each functional has its own relaxations. This quantity wasn't checked against measurements in GaN."], "members": [{"member": "n = 0 (Ga48N48)", "r²SCAN+rVV10": 1.6, "r²SCAN": 1.4, "PBEsol": 1.5, "LDA": 1.7, "HSE06": 1.6}, {"member": "n = 2 (Ga44Be2Ge2N48)", "r²SCAN+rVV10": 1.4, "r²SCAN": 1.2, "PBEsol": 1.3, "LDA": 1.5, "HSE06": 1.4}, {"member": "n = 4 (Ga40Be4Ge4N48)", "r²SCAN+rVV10": 1.2, "r²SCAN": 0.9, "PBEsol": 1.1, "LDA": 1.3, "HSE06": 1.1}, {"member": "n = 6 (Ga36Be6Ge6N48)", "r²SCAN+rVV10": 1.0, "r²SCAN": 0.8, "PBEsol": 1.0, "LDA": 1.2, "HSE06": 0.9}, {"member": "n = 8 (Ga32Be8Ge8N48)", "r²SCAN+rVV10": 0.9, "r²SCAN": 0.7, "PBEsol": 0.9, "LDA": 1.2, "HSE06": 0.9}, {"member": "n = 12 (Ga24Be12Ge12N48)", "r²SCAN+rVV10": 0.7, "r²SCAN": 0.5, "PBEsol": 0.7, "LDA": 0.9, "HSE06": 0.7}], "agreement": {"margin": 0.15, "all methods": {"on_each_member's_sign": {"agree": 6, "disagree": 0}, "on_each_pair's_order": {"agree": 12, "disagree": 0, "too_close_to_tell": 3}}, "r²SCAN against r²SCAN+rVV10": {"on_each_member's_sign": {"agree": 6, "disagree": 0}, "on_each_pair's_order": {"agree": 13, "disagree": 0, "too_close_to_tell": 2}, "mean_difference": -0.217, "mean_absolute_difference_as_percent_of_the_mean_size": 19.1, "mean_absolute_difference_in_changes_between_members_as_percent_of_their_mean_size": 8.1}, "PBEsol against r²SCAN+rVV10": {"on_each_member's_sign": {"agree": 6, "disagree": 0}, "on_each_pair's_order": {"agree": 13, "disagree": 0, "too_close_to_tell": 2}, "mean_difference": -0.05, "mean_absolute_difference_as_percent_of_the_mean_size": 4.4, "mean_absolute_difference_in_changes_between_members_as_percent_of_their_mean_size": 14.5}, "LDA against r²SCAN+rVV10": {"on_each_member's_sign": {"agree": 6, "disagree": 0}, "on_each_pair's_order": {"agree": 12, "disagree": 0, "too_close_to_tell": 3}, "mean_difference": 0.167, "mean_absolute_difference_as_percent_of_the_mean_size": 14.7, "mean_absolute_difference_in_changes_between_members_as_percent_of_their_mean_size": 22.6}, "HSE06 against r²SCAN+rVV10": {"on_each_member's_sign": {"agree": 6, "disagree": 0}, "on_each_pair's_order": {"agree": 14, "disagree": 0, "too_close_to_tell": 1}, "mean_difference": -0.0333, "mean_absolute_difference_as_percent_of_the_mean_size": 2.9, "mean_absolute_difference_in_changes_between_members_as_percent_of_their_mean_size": 12.9}}}, {"quantity": "the wurtzite phase's C33, in GPa", "methods_and_checks": ["DFT, for one domain at 0 K, from structures that the learned potential PET-MAD proposed. Each functional has its own relaxations. Against measurements, the stiffness of stress-free cells in r²SCAN+rVV10 had errors of −2 to +5% (5 values) in GaN."], "members": [{"member": "n = 0 (Ga48N48)", "r²SCAN+rVV10": 404.0, "r²SCAN": 399.0, "PBEsol": 382.0, "LDA": 409.0, "HSE06": 401.0}, {"member": "n = 2 (Ga44Be2Ge2N48)", "r²SCAN+rVV10": 404.0, "r²SCAN": 399.0, "PBEsol": 382.0, "LDA": 409.0, "HSE06": 402.0}, {"member": "n = 4 (Ga40Be4Ge4N48)", "r²SCAN+rVV10": 399.0, "r²SCAN": 393.0, "PBEsol": 377.0, "LDA": 404.0, "HSE06": 395.0}, {"member": "n = 6 (Ga36Be6Ge6N48)", "r²SCAN+rVV10": 396.0, "r²SCAN": 390.0, "PBEsol": 375.0, "LDA": 402.0, "HSE06": 391.0}, {"member": "n = 8 (Ga32Be8Ge8N48)", "r²SCAN+rVV10": 404.0, "r²SCAN": 398.0, "PBEsol": 383.0, "LDA": 409.0, "HSE06": 400.0}, {"member": "n = 12 (Ga24Be12Ge12N48)", "r²SCAN+rVV10": 412.0, "r²SCAN": 406.0, "PBEsol": 391.0, "LDA": 417.0, "HSE06": 409.0}], "agreement": {"margin": 1.5, "all methods": {"on_each_member's_sign": {"agree": 6, "disagree": 0}, "on_each_pair's_order": {"agree": 12, "disagree": 0, "too_close_to_tell": 3}}, "r²SCAN against r²SCAN+rVV10": {"on_each_member's_sign": {"agree": 6, "disagree": 0}, "on_each_pair's_order": {"agree": 12, "disagree": 0, "too_close_to_tell": 3}, "mean_difference": -5.67, "mean_absolute_difference_as_percent_of_the_mean_size": 1.4, "mean_absolute_difference_in_changes_between_members_as_percent_of_their_mean_size": 8.4}, "PBEsol against r²SCAN+rVV10": {"on_each_member's_sign": {"agree": 6, "disagree": 0}, "on_each_pair's_order": {"agree": 12, "disagree": 0, "too_close_to_tell": 3}, "mean_difference": -21.5, "mean_absolute_difference_as_percent_of_the_mean_size": 5.3, "mean_absolute_difference_in_changes_between_members_as_percent_of_their_mean_size": 9.5}, "LDA against r²SCAN+rVV10": {"on_each_member's_sign": {"agree": 6, "disagree": 0}, "on_each_pair's_order": {"agree": 12, "disagree": 0, "too_close_to_tell": 3}, "mean_difference": 5.17, "mean_absolute_difference_as_percent_of_the_mean_size": 1.3, "mean_absolute_difference_in_changes_between_members_as_percent_of_their_mean_size": 5.3}, "HSE06 against r²SCAN+rVV10": {"on_each_member's_sign": {"agree": 6, "disagree": 0}, "on_each_pair's_order": {"agree": 12, "disagree": 0, "too_close_to_tell": 3}, "mean_difference": -3.5, "mean_absolute_difference_as_percent_of_the_mean_size": 0.9, "mean_absolute_difference_in_changes_between_members_as_percent_of_their_mean_size": 20.0}}}]}